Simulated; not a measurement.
{"formula": "Sc5Rh2In4", "space_group": "Pbam", "property": "surface energy and work function", "of": {"face": "(1 1 0)", "terminations": ["In, with In at 0.08 Å and Rh at 0.35 Å beneath it as cut", "In, with Sc at 0.33 Å beneath it as cut"]}, "method": {"name": "r²SCAN on a slab", "program": "dft", "known_error": "In our r²SCAN tests, work functions were 0.2 eV too low on average and up to 0.7 (37 faces of 16 crystals), and five elements' mean surface energies within 21% of measurement; compounds' are untested."}, "notes": ["The surface stress is rough: in our test on one face of a metal, it went from 0.8 to 1.9 N/m with the mesh and the thickness.", "The cut breaks 21.8 Sc–In (3.06 to 3.25 Å), 6.2 Sc–Rh (2.77 to 2.80 Å), 4.7 In–In (3.15 Å), 4.7 Sc–Sc (3.25 to 3.53 Å) and 3.1 Rh–In (2.86 to 3.12 Å) bonds per nm², for the two new faces together.", "The slab's two sides differ, so its energy and stress are their means, and any pair of numbers is in the order of the terminations.", "The slab is bare and stoichiometric. A learned potential (PET-OMat) chose its cut and starting positions, from which r²SCAN relaxed it, with its middle held. A reconstruction may have been missed, and no other thickness was tried."], "values": {"mean_surface_energy_J_per_m2": 1.38, "work_function_eV": [4.12, 3.49], "mean_tensile_surface_stress_averaged_over_directions_N_per_m": 0.9, "outer_atoms_move_out_from_slab_middle_A": [{"In": -0.01}, {"In": -0.03}]}, "structure": {"cell": {"a": 7.665, "b": 17.56, "c": 3.345}, "sites": [["Sc", "2a", 0, 0, 0], ["Sc", "4g", 0.1241, 0.4138, 0], ["Sc", "4g", 0.2436, 0.7212, 0], ["Rh", "4h", 0.0381, 0.306, 0.5], ["In", "4h", 0.0678, 0.8504, 0.5], ["In", "4h", 0.2033, 0.5672, 0.5]], "relaxed_in": "r²SCAN", "starting_structure": "a calculated one from the Materials Project", "slab": {"atoms": 44, "thickness_A": 14.1, "surface_cell": {"a": 3.35, "b": 19.16, "gamma": 90.0}}}, "ground_state": {"method": "r²SCAN", "program": "dft", "energy_above_hull_meV_per_atom": 0, "magnetic_order": "none"}, "notes_on_the_results": {"notes": ["Another cut of this face gives 1.41 J/m², as the mean of its two sides."]}, "run_times": {"this_property": ["The learned potential PET-OMat, first guess at the structure, which DFT may not use (22 atoms): 15 s on 4 vCPUs (AMD EPYC).", "The learned potential PET-OMat, screening and relaxations of candidate slabs, 3 runs (at most 112 atoms): from 36 s (1 face) to 3.4 min (14 faces) on 16 vCPUs, summing to 5.2 min.", "r²SCAN relaxation in a fixed cell, 5 runs (cell with vacuum): from 39 s (44 atoms, 33 k-points, 6 steps) to 2.4 min (44 atoms, 33 k-points, 5 steps) on 16 vCPUs, summing to 7.8 min.", "r²SCAN single point, 3 runs: from 1.8 min (22 atoms, 612 k-points) to 8.3 min (44 atoms, 68 k-points, cell with vacuum) on 4 vCPUs (Intel Xeon), summing to 15 min.", "r²SCAN single point, 4 runs (cell with vacuum): from 48 s (22 atoms, 136 k-points) to 1.8 min (44 atoms, 51 k-points) on 16 vCPUs, summing to 5.3 min.", "r²SCAN single point (22 atoms, 544 k-points): 4 s on one H100 GPU.", "r²SCAN single point (44 atoms, 272 k-points): 81 s on 16 vCPUs (AMD EPYC).", "Together these used 6.3 vCPU-hours and 4 s of an H100.", "These runs were for 5 cuts of its faces together."]}}